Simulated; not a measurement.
{"property": "core-level binding energies and their shifts (XPS)", "surface": "hydroxylated monoclinic HfO₂(-111), with 2.3 terminal OH and 2.3 bridging OH per nm²", "species": "BuPO3H2 (butylphosphonic acid), adsorbed whole. 1 of its O is bonded to 1 Hf of the surface. It donates 2 hydrogen bonds.", "structure_from": "r²SCAN+rVV10 in our DFT code relaxed it, after a search with a learned potential. It's the lowest structure found in which the adsorbate stays whole, but the search also met a lower product of a reaction. In that functional it lies at -2.67 eV from the clean slab and the free adsorbate.", "series": ["Core levels after adsorption of butyl compounds, BuX, on hydroxylated monoclinic HfO₂(-111), with 2.3 terminal OH and 2.3 bridging OH per nm², changing the head group X", "Core levels after adsorption of BuPO3H2 on hydroxylated crystalline oxides, changing the oxide", "Core levels after adsorption of BuPO3H2 on the metals, nitrides and oxides that meet in selective deposition, changing the surface"], "slab": "The slab was cut from the bulk crystal, with 3 trilayers, of which the lowest is held. Water was split on it, at places that were sought with the learned potential PET-MAD and ranked in r²SCAN+rVV10. Its back has the same ending, which is held too. Here its cell has 23 H, 81 O, 36 Hf, 4 C and P in all, on 1.31 nm², which makes 0.76 of the added species per nm². A terminal OH can lean over to bridge two Hf at almost no change of energy, so an adsorbate can move it. On the like face of ZrO₂ every OH is bridging.", "definition": "A binding energy is the energy that takes one electron out of that atom's core shell, with the other electrons relaxed and the nuclei held, as in the main line of an X-ray photoelectron spectrum (XPS). It counts from the clean face's vacuum level, with the substrate's own lines held where they are on the clean face, as spectra are aligned in practice. A measured spectrum counts from the sample's Fermi level, and so lies several eV lower, so it's the distances between the lines here, the substrate's included, that compare with one. A shift is this line less the other, so that a positive one is a higher binding energy. Its initial-state part is the change in the depth of the shell's Kohn–Sham level without a hole, and its final-state part is the rest, which is negative where the hole is better screened. Satellites, multiplets and vibrations are left out.", "method": "Plane-wave PAW DFT in VASP 6.6.1, in r²SCAN, HSE06 and PBEsol, all on that one structure, with a cutoff of 450 eV, real-space projectors, Gaussian smearing of 0.05 eV, the Γ point, and the Coulomb kernel cut off across the vacuum. The PAW files are H, O, Hf_sv_GW, C and P_GW. Each energy is the difference of two self-consistent total energies, with and without the hole (ΔSCF). The hole is spherical and has no spin, and the rest of the core is frozen. The runs have no spin. The electron leaves the slab. Our own classical correction turns the thin slab, with a hole in every cell, into a thick solid with one hole. It treats the hole as a charge in a layered dielectric (after Komsa and Pasquarello, Phys. Rev. Lett. 110, 095505, 2013), whose permittivity is the slab's own answer to a field in r²SCAN. With a hole the bands' fillings are held, with few or no empty bands, so VASP's warnings of too few bands and of their order are expected. The energy is minimised until a step gains under 3 meV, or for at most 16 steps (twice, if those still gain over 30), in PBEsol from the ground state's orbitals, and then in each other functional from the last one's. That aims at the state which grows out of the ground state, though where the hole pulls an empty level down, electrons can drift into it. Charges are Bader's, from critic2, and count the hole's own. They're only a rough guide to a shift, since a hole makes its atom's basin swell, and the border between two atoms of one element moves easily. So a species' gain of Bader electrons overstates what the hole draws from the slab, most of all where its atom is bonded to the surface. A bond here is a distance within about 0.4 Å of the sum of two covalent radii.", "scale": "The calculation gives only differences, so each functional is made to match one measured line of each element, which no shift depends on: P 2p3/2 at 137.04 eV in PH3 gas (our estimate from the 136.87 eV of Perry et al., 1974, on a later calibration); O 1s at 539.9 eV in H2O gas (as given by Ozaki et al., 2016); C 1s at 290.84 eV in CH4 gas (as given by Wang and Chong, 2025); Hf 4f7/2 at 14.2 eV from the Fermi level in hafnium (as given by the X-Ray Data Booklet), with HSE06 made to match r²SCAN on HfCl4 gas instead. ", "known_errors": "Our lab check was on OH, water and small molecules on oxides, half of them on TiO₂. r²SCAN missed 14 measured shifts between two lines of one element in one sample by 0.30 eV on average, or 11% of their mean size (HSE06 by 0.31 eV and PBEsol by 0.29 eV), and by 1.1 at most, and had the right sign in 14 of the 14 of 0.2 eV or more. It missed 4 distances between lines of unlike elements by 0.34 eV on average, or 0.16% (HSE06 by 0.26 eV and PBEsol by 0.53 eV), and by 0.5 at most. That met our own marks. It had no case like this one, with such a species on this sort of substrate, so these values' errors may be larger. A transition metal's own line in a compound is less sure: r²SCAN missed 6 measured shifts of Ti, Cr, Fe and Co between gases by 0.45 eV on average, or 18% (HSE06 by 0.30 eV). The scale of Hf is set in a metallic crystal, and carries over to other materials less well. On such scales r²SCAN's binding energies of gases were off from measurements by -0.1 to +0.1 eV for Sn, -1.2 to -0.3 eV for Ti, -1.1 to -0.3 eV for Cr, +0.3 to +0.4 eV for Fe and +0.2 to +0.9 eV for Co (at most 0.3%), and no other element was tested. A distance between such a line and another element's has that error too, and shifts between like compounds should be surer. On the molecules by which we chose the PAW files, r²SCAN's shifts differed on average from those of all-electron PySCF, whose whole core relaxes, by 0.25 eV for P (7%; 6 molecules; 0.10 eV in the final-state part alone), 0.03 eV for O (2%; 8 molecules; 0.05 eV in the final-state part alone), 0.05 eV for C (1%; 10 molecules; 0.03 eV in the final-state part alone) and 0.04 eV for Hf (2%; 3 molecules; 0.25 eV in the final-state part alone). In tests on a few insulators and semiconductors, a line moved by 0.03 eV on average and 0.16 at most with the holes twice as far apart, at the same coverage (21 holes, in PBEsol); by 0.03 eV on average and 0.10 at most with a thicker slab (9 holes, in PBEsol); by 0.01 eV on average and 0.08 at most with a finer k-mesh (15 holes, in PBEsol); by 0.03 eV on average and 0.13 at most with a cutoff of 600 eV and exact projectors (9 holes, in r²SCAN). Between our thin slabs of one compound, the distance of the substrate's own lines from each other varies by up to about 0.4 eV (0.7 in SrTiO₃). No shift of a surface species from a free molecule was checked against measurements, and such a one also has the error of the face's vacuum level. The lines are for this coverage, and include the field of the species in the other cells. In three PBEsol tests outside metals, a quarter of the coverage moved a line by 0.14 to 0.37 eV, or 14 to 27% of the species' change to the vacuum level. A line also depends on its structure: bonds 0.02 Å shorter moved one molecule's Hf 4f by 0.22 eV.", "substrate": {"about": "Its own lines are of a hole on one atom near the clean slab's middle, which is only 5 Å under its outermost atoms, moved by their initial-state shifts to the mean of that element's atoms there.", "binding_energy_eV": {"Hf 4f7/2": {"r²SCAN": 21.33, "HSE06": 21.31, "PBEsol": 20.97}, "O 1s": {"r²SCAN": 535.2, "HSE06": 535.2, "PBEsol": 535.35}}, "standard_deviation_of_those_atoms'_levels_in_r²SCAN_eV": {"Hf": 0.05, "O": 0.21}, "electronic_permittivity_in_the_slab's_middle_in_r²SCAN": 4.5, "change_of_the_vacuum_level_from_the_clean_face's_in_r²SCAN_eV": -0.23}, "lines": [{"line": "P 2p3/2", "atom": "P1", "which_is": "P in BuPO3H2, bonded to 3 O and C", "atoms_like_it_with_itself": 1, "bond_lengths_ang": {"O": [1.51, 1.55, 1.56], "C": [1.79]}, "height_over_the_clean_face's_outermost_heavy_atom_ang": 1.6, "binding_energy_eV": {"r²SCAN": 138.53, "HSE06": 138.65, "PBEsol": 138.24}, "shifts": [{"from": "free BuPO3H2's P bonded to 3 O and C", "eV": {"r²SCAN": -0.72, "HSE06": -0.72, "PBEsol": -0.79}, "initial-state_part_in_r²SCAN_eV": 0.52, "final-state_part_in_r²SCAN_eV": -1.24}], "in_r²SCAN": {"bader_charge_without_and_with_the_hole_e": [3.52, 2.83], "species'_gain_of_bader_electrons_with_the_hole": 0.16, "correction_for_the_hole's_images_already_included_eV": 2.82}}, {"line": "O 1s", "atom": "O2", "which_is": "O in BuPO3H2, bonded to P, and to Hf of the surface", "atoms_like_it_with_itself": 1, "bond_lengths_ang": {"P": [1.51], "surface Hf": [2.11]}, "height_over_the_clean_face's_outermost_heavy_atom_ang": 0.3, "binding_energy_eV": {"r²SCAN": 536.43, "HSE06": 536.41, "PBEsol": 536.46}, "shifts": [{"from": "the substrate's own line", "eV": {"r²SCAN": 1.23, "HSE06": 1.21, "PBEsol": 1.11}, "initial-state_part_in_r²SCAN_eV": 0.16, "final-state_part_in_r²SCAN_eV": 1.07}, {"from": "free BuPO3H2's O bonded to P", "eV": {"r²SCAN": -0.29, "HSE06": -0.3, "PBEsol": -0.36}, "initial-state_part_in_r²SCAN_eV": 1.16, "final-state_part_in_r²SCAN_eV": -1.45}], "in_r²SCAN": {"bader_charge_without_and_with_the_hole_e": [-1.5, -0.86], "species'_gain_of_bader_electrons_with_the_hole": 0.17, "correction_for_the_hole's_images_already_included_eV": 2.69}}, {"line": "C 1s", "atom": "C3", "which_is": "C in BuPO3H2, bonded to 2 H, C and P", "atoms_like_it_with_itself": 1, "bond_lengths_ang": {"H": [1.09, 1.09], "C": [1.54], "P": [1.79]}, "height_over_the_clean_face's_outermost_heavy_atom_ang": 3.0, "binding_energy_eV": {"r²SCAN": 290.2, "HSE06": 290.28, "PBEsol": 290.22}, "shifts": [{"from": "free BuPO3H2's C bonded to 2 H, C and P", "eV": {"r²SCAN": -0.65, "HSE06": -0.63, "PBEsol": -0.7}, "initial-state_part_in_r²SCAN_eV": 0.26, "final-state_part_in_r²SCAN_eV": -0.91}], "in_r²SCAN": {"bader_charge_without_and_with_the_hole_e": [-0.61, -1.37], "species'_gain_of_bader_electrons_with_the_hole": 0.11, "correction_for_the_hole's_images_already_included_eV": 3.0}}, {"line": "O 1s", "atom": "O4", "which_is": "O in BuPO3H2, bonded to H and P", "atoms_like_it_with_itself": 1, "bond_lengths_ang": {"H": [1.06], "P": [1.55]}, "hydrogen_bonds": ["donated to O, 1.42 Å from the H"], "height_over_the_clean_face's_outermost_heavy_atom_ang": 1.8, "binding_energy_eV": {"r²SCAN": 537.38, "HSE06": 537.37, "PBEsol": 537.34}, "shifts": [{"from": "the substrate's own line", "eV": {"r²SCAN": 2.18, "HSE06": 2.17, "PBEsol": 1.99}, "initial-state_part_in_r²SCAN_eV": 0.6, "final-state_part_in_r²SCAN_eV": 1.58}, {"from": "free BuPO3H2's O bonded to H and P", "eV": {"r²SCAN": -2.09, "HSE06": -2.09, "PBEsol": -2.1}, "initial-state_part_in_r²SCAN_eV": -0.58, "final-state_part_in_r²SCAN_eV": -1.51}], "in_r²SCAN": {"bader_charge_without_and_with_the_hole_e": [-1.48, -0.84], "species'_gain_of_bader_electrons_with_the_hole": 0.16, "correction_for_the_hole's_images_already_included_eV": 2.8}}, {"line": "O 1s", "atom": "O5", "which_is": "O in BuPO3H2, bonded to H and P", "atoms_like_it_with_itself": 1, "bond_lengths_ang": {"H": [1.01], "P": [1.56]}, "hydrogen_bonds": ["donated to O, 1.63 Å from the H"], "height_over_the_clean_face's_outermost_heavy_atom_ang": 1.6, "binding_energy_eV": {"r²SCAN": 537.86, "HSE06": 537.87, "PBEsol": 537.79}, "shifts": [{"from": "the substrate's own line", "eV": {"r²SCAN": 2.66, "HSE06": 2.68, "PBEsol": 2.44}, "initial-state_part_in_r²SCAN_eV": 1.0, "final-state_part_in_r²SCAN_eV": 1.66}, {"from": "free BuPO3H2's O bonded to H and P", "eV": {"r²SCAN": -1.63, "HSE06": -1.6, "PBEsol": -1.66}, "initial-state_part_in_r²SCAN_eV": -0.19, "final-state_part_in_r²SCAN_eV": -1.44}], "in_r²SCAN": {"bader_charge_without_and_with_the_hole_e": [-1.49, -0.86], "species'_gain_of_bader_electrons_with_the_hole": 0.15, "correction_for_the_hole's_images_already_included_eV": 2.78}}, {"line": "C 1s", "atom": "C6", "which_is": "C in BuPO3H2, bonded to 3 H and C", "atoms_like_it_with_itself": 1, "bond_lengths_ang": {"H": [1.09, 1.09, 1.1], "C": [1.52]}, "height_over_the_clean_face's_outermost_heavy_atom_ang": 1.9, "binding_energy_eV": {"r²SCAN": 289.7, "HSE06": 289.72, "PBEsol": 289.65}, "shifts": [{"from": "free BuPO3H2's C bonded to 3 H and C", "eV": {"r²SCAN": -0.93, "HSE06": -0.92, "PBEsol": -1.0}, "initial-state_part_in_r²SCAN_eV": 0.15, "final-state_part_in_r²SCAN_eV": -1.08}], "in_r²SCAN": {"bader_charge_without_and_with_the_hole_e": [0.04, -1.08], "species'_gain_of_bader_electrons_with_the_hole": 0.06, "correction_for_the_hole's_images_already_included_eV": 2.89}}, {"line": "C 1s", "atom": "C7", "which_is": "C in BuPO3H2, bonded to 2 H and 2 C", "atoms_like_it_with_itself": 1, "bond_lengths_ang": {"H": [1.09, 1.1], "C": [1.52, 1.53]}, "height_over_the_clean_face's_outermost_heavy_atom_ang": 2.2, "binding_energy_eV": {"r²SCAN": 289.62, "HSE06": 289.66, "PBEsol": 289.63}, "shifts": [{"from": "free BuPO3H2's C bonded to 2 H and 2 C (the one at 290.71 eV in r²SCAN, 1.52 and 1.52 Å from its heavy neighbours)", "eV": {"r²SCAN": -1.08, "HSE06": -1.08, "PBEsol": -1.14}, "initial-state_part_in_r²SCAN_eV": -0.1, "final-state_part_in_r²SCAN_eV": -0.98}], "in_r²SCAN": {"bader_charge_without_and_with_the_hole_e": [0.01, -1.06], "species'_gain_of_bader_electrons_with_the_hole": 0.08, "correction_for_the_hole's_images_already_included_eV": 2.92}}, {"line": "C 1s", "atom": "C8", "which_is": "C in BuPO3H2, bonded to 2 H and 2 C", "atoms_like_it_with_itself": 1, "bond_lengths_ang": {"H": [1.09, 1.1], "C": [1.53, 1.54]}, "height_over_the_clean_face's_outermost_heavy_atom_ang": 3.0, "binding_energy_eV": {"r²SCAN": 290.14, "HSE06": 290.2, "PBEsol": 290.15}, "shifts": [{"from": "free BuPO3H2's C bonded to 2 H and 2 C (the one at 290.77 eV in r²SCAN, 1.52 and 1.53 Å from its heavy neighbours)", "eV": {"r²SCAN": -0.63, "HSE06": -0.62, "PBEsol": -0.68}, "initial-state_part_in_r²SCAN_eV": 0.26, "final-state_part_in_r²SCAN_eV": -0.89}], "in_r²SCAN": {"bader_charge_without_and_with_the_hole_e": [0.03, -1.03], "species'_gain_of_bader_electrons_with_the_hole": 0.09, "correction_for_the_hole's_images_already_included_eV": 3.02}}, {"line": "Hf 4f7/2", "atom": "Hf9", "which_is": "surface Hf bonded to 6 O, and to O of the species", "atoms_like_it_with_itself": 1, "bond_lengths_ang": {"O": [2.1, 2.14, 2.14, 2.15, 2.18, 2.25], "species O": [2.11]}, "height_over_the_clean_face's_outermost_heavy_atom_ang": -1.8, "binding_energy_eV": {"r²SCAN": 21.45, "HSE06": 21.44, "PBEsol": 21.08}, "shifts": [{"from": "the substrate's own line", "eV": {"r²SCAN": 0.12, "HSE06": 0.13, "PBEsol": 0.1}, "initial-state_part_in_r²SCAN_eV": 0.04, "final-state_part_in_r²SCAN_eV": 0.08}], "in_r²SCAN": {"bader_charge_without_and_with_the_hole_e": [2.69, 2.84], "correction_for_the_hole's_images_already_included_eV": 2.39}}], "agreement_of_the_functionals": {"shifts_whose_sign_they_agree_on": 12, "shifts_whose_sign_they_disagree_on": 0, "their_mean_span": "0.09 eV, or 7% of the shifts' mean size"}, "clean_face's_top_atoms'_binding_energies_in_r²SCAN_eV": ["O bonded to H and Hf, 0.0 Å deep: 535.96", "Hf bonded to 7 O, 1.9 Å deep: 21.28", "Hf bonded to 7 O, 2.2 Å deep: 21.59", "O bonded to H and 2 Hf, 0.6 Å deep: 536.22", "O bonded to 3 Hf, 1.3 Å deep: 534.75", "O bonded to 3 Hf, 1.2 Å deep: 535.15", "Hf bonded to 6 O, 1.9 Å deep: 21.52", "O bonded to 4 Hf, 2.8 Å deep: 535.51", "O bonded to 3 Hf, 2.0 Å deep: 534.75", "O bonded to 3 Hf, 1.7 Å deep: 535.11", "O bonded to 3 Hf, 3.2 Å deep: 535.19"], "structure": {"about": "In Å, with z along the outward normal. The atoms with lines are numbered, and the rest of the species and the slab's nearest atoms follow.", "cell_ang": [[11.87, 0.0, 0.0], [-4.945, 11.033, 0.0], [0.0, 0.0, 25.0]], "atoms": ["P1 0.00 0.00 0.00", "O2 -0.69 -0.52 -1.24", "C3 -1.03 -0.30 1.43", "O4 1.35 -0.72 0.22", "O5 0.23 1.54 -0.03", "C6 -3.13 -3.40 0.33", "C7 -2.81 -1.94 0.58", "C8 -1.55 -1.75 1.43", "Hf9 -0.90 -0.53 -3.34", "H -2.30 -3.90 -0.19", "H -3.30 -3.96 1.26", "H -4.02 -3.51 -0.29", "H -3.65 -1.45 1.08", "H -2.67 -1.45 -0.38", "H -1.75 -2.05 2.46", "H -0.76 -2.42 1.07", "H -1.86 0.42 1.42", "H -0.42 -0.08 2.31", "H 0.70 1.90 -0.85", "H 1.60 -1.43 -0.52", "O 2.06 -2.33 -1.52", "O 1.28 2.65 -2.17", "H 2.97 -2.49 -1.23", "O -0.83 -0.77 -5.42", "H 1.81 3.43 -1.82", "O 1.16 0.05 -3.34", "O -2.16 -2.18 -2.78", "O 0.24 -2.35 -3.49", "O -1.32 1.58 -2.97", "O -2.95 -0.10 -4.18", "H -4.43 -0.29 -1.82", "H -2.80 1.15 -1.10", "H 3.35 4.87 -1.04", "H 1.16 -4.00 -1.78", "O 2.57 4.89 -1.60", "O -4.96 -1.04 -2.21", "Hf -0.39 3.43 -3.32", "O -3.62 1.24 -1.59", "Hf 2.21 -1.80 -3.57", "O -5.14 -3.66 -3.30", "Hf -1.05 -3.96 -3.28", "O -1.98 -5.85 -2.90", "Hf -3.91 -2.08 -3.82", "Hf 2.37 1.61 -3.83"]}, "run_times": ["the ground state of a slab in VASP, in PBEsol and then r²SCAN and then HSE06, with its answer to a field (145 atoms): 3,016 s on 16 vCPUs (Intel Xeon).", "a core hole of a slab in VASP, in PBEsol and then r²SCAN and then HSE06, 9 runs (145 atoms): 1,913 to 3,266 s each on 16 vCPUs (AMD EPYC, Intel Xeon)."]}